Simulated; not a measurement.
{"formula": "InAlO3", "space_group": "P6_3/mmc", "property": "Seebeck coefficient against doping and temperature", "of": {"carriers": "holes"}, "method": {"name": "Boltzmann equation at a constant relaxation time, on HSE06's bands with spin–orbit coupling, as our own script fitted them to its levels and r²SCAN's", "program": "The DFT code and BoltzTraP2 26.3.1", "known_error": "In our only tests with gaps over 1 eV in r²SCAN, on three oxides and TiCoSb, whose gaps reach 2.2 eV, it fell short of all 14 measured coefficients, typically by a third. Our checks add no k-points between the lines that a note describes, so a value can occasionally be off by several times what they show, above all where many bands cross near an edge, as in a supercell."}, "notes": ["Each mass is that of one parabolic band with as many holes and the same conductivity or Seebeck coefficient.", "The values without an axis are for grains of all orientations side by side.", "While one sign of carrier conducts, the coefficient depends on how the relaxation time changes with energy, and not on its length. The second set of values has scattering in proportion to the density of states, which in doped crystals missed measurements by more, nearly always falling short, and sometimes had the wrong sign.", "Doping only moves the Fermi level in the static crystal's bands, which is crude at 10²¹ per cm³. Phonon drag and polarons are left out, and whether the crystal can be so doped or so heated isn't calculated.", "The remaining notes are on the crystal's structure and ground state.", "The gap in r²SCAN is typically 20 to 30% too narrow, by our tests."], "caution": "Some of these results are doubtful; see the notes after them.", "values": {"net_doping_per_cm3": [1e+18, 1e+19, 1e+20, 1e+21], "seebeck_coefficient_microvolt_per_K": {"300 K": [712, 514, 319, 144], "600 K": [812, 614, 416, 226], "900 K": [862, 664, 466, 271]}, "seebeck_coefficient_with_scattering_by_density_of_states_microvolt_per_K": {"300 K": [651, 453, 257, 90], "600 K": [756, 558, 361, 177], "900 K": [816, 617, 420, 228]}, "seebeck_coefficient_by_axis_microvolt_per_K": {"a": {"300 K": [706, 508, 312, 137], "600 K": [812, 614, 417, 229], "900 K": [870, 671, 473, 279]}, "c": {"300 K": [718, 520, 324, 149], "600 K": [812, 614, 416, 225], "900 K": [null, null, null, null]}}, "conductivity_over_relaxation_time_1e18_per_ohm_m_s": {"300 K": [0.015, 0.15, 1.5, 13], "600 K": [0.012, 0.12, 1.1, 11], "900 K": [0.01, 0.1, 1.0, 9.7]}, "conductivity_over_relaxation_time_by_axis_1e18_per_ohm_m_s": {"a": {"300 K": [0.0098, 0.097, 0.95, 7.9], "600 K": [0.0073, 0.073, 0.73, 6.8], "900 K": [0.0065, 0.065, 0.65, 6.3]}, "c": {"300 K": [0.025, 0.25, 2.5, 22], "600 K": [0.02, 0.2, 2.0, 19], "900 K": [null, null, null, null]}}, "fermi_level_below_the_valence_band_top_eV": {"300 K": [-0.15, -0.09, -0.03, 0.05], "600 K": [-0.37, -0.25, -0.13, 0.0], "900 K": [-0.6, -0.42, -0.24, -0.06]}, "conductivity_mass_in_electron_masses": {"300 K": [1.9, 1.9, 1.9, 2.2], "600 K": [2.4, 2.4, 2.5, 2.6], "900 K": [2.8, 2.8, 2.8, 2.9]}, "seebeck_mass_in_electron_masses": {"300 K": [5.5, 5.5, 5.5, 5.8], "600 K": [5.9, 5.9, 5.9, 6.0], "900 K": [5.8, 5.8, 5.8, 5.8]}, "highest_power_factor_over_relaxation_time_1e10_W_per_m_K2_s": {"300 K": 26, "600 K": 56, "900 K": 71}, "doping_at_that_power_factor_per_cm3": {"300 K": 1e+21, "600 K": 1e+21, "900 K": 1e+21}, "seebeck_coefficient_at_that_power_factor_microvolt_per_K": {"300 K": 147, "600 K": 226, "900 K": 271}, "gap_of_these_bands_eV": 4.06}, "structure": {"cell": {"a": 3.251, "c": 11.871}, "sites": [["In", "2a", 0, 0, 0], ["Al", "2c", "1/3", "2/3", 0.25], ["O", "2b", 0, 0, 0.25], ["O", "4f", "1/3", "2/3", 0.0917]], "relaxed_in": "r²SCAN", "starting_structure": "a calculated one from the Materials Project"}, "ground_state": {"method": "r²SCAN", "program": "dft", "energy_above_hull_meV_per_atom": 32, "magnetic_order": "none"}, "notes_on_the_results": {"notes": ["The bands are r²SCAN's, corrected by a fit to HSE06's own levels at 46 k-points. Near the edges the fit misses a point that is left out of it by about 6 meV, on average.", "The bands have a gap of 4.06 eV, against a gap of 3.04 eV in r²SCAN with spin–orbit coupling.", "Within 0.3 eV of their top, the valence bands have maxima at a point near k = (0.24, 0, 0) (6 valleys) and at a point near k = (0.15, 0.14, 0.5) (6 valleys, 0.15 eV lower). Here k is in the reciprocal axes of the conventional cell. Valleys with a barrier of under 15 meV between them count as one. Where two bands cross, the interpolation can make the crossing look like a valley.", "The sums count the calculated bands' states within 1.2 eV of the band edges, with BoltzTraP2's limit on the Fermi function's argument (fd._FD_XMAX) set to 60. For the second set, our script finds the mean squared velocity at each energy in bins of 0.005 meV, on up to eight randomly shifted k-meshes.", "BoltzTraP2 interpolated the bands from 360 k-points that symmetry leaves distinct, and misses further points near the edges by about 1 meV. The crystal's lattice planes lie up to 11.9 Å apart, so each k-point near a band edge was put on a line of 16 across the zone, at right angles to those planes. As a check, the sums were repeated with lines of half as many, and with a Fourier series that is smoother from one line to the next, each time with other random shifts. That changes the given tables of Seebeck coefficients and conductivities by 5% or less, with a coefficient's size taken as at least 86 μV/K and at most 500. Any that it changes by over 5%, or doesn't give, is null, as is an axis's coefficient wherever its conductivity is. So is any mass or power factor that rests on one, or itself changes by over 10%, or whose best doping isn't settled.", "The highest power factor is sought among the dopings of 10¹⁷ to 10²¹ per cm³ that give the coefficient the carriers' own sign, and leave the Fermi level within 0.5 eV of the gap. At 600 and 900 K it is still rising at one of those limits.", "The remaining notes are on the crystal's structure and ground state.", "An estimate puts this formula's other structure higher. It rests on a stored DFT result in the DFT code's r²SCAN+rVV10, shifted by a fit to the scale of the DFT code's r²SCAN. Only the shift depends on a structure that a learned potential relaxed."]}, "run_times": {"this_property": ["r²SCAN+SOC single point with band energies, 4 runs (10 atoms, 98 k-points): from 8 s (bands at 57 k-points) to 22 s (bands at 116 k-points) on 16 vCPUs, summing to 65 s.", "r²SCAN+SOC single point with band energies, 2 runs (10 atoms, 98 k-points): 9 s (bands at 3 k-points) and 12 s (bands at 14 k-points) on 4 vCPUs (AMD EPYC).", "Gaussian-process model of a hybrid's correction to the bands, 3 runs: 1 s each on 4 vCPUs (Intel Xeon), summing to 3 s.", "HSE06+SOC single point with band energies, 2 runs (10 atoms, 72 k-points, light settings): 54 s (bands at 18 k-points) and 63 s (bands at 14 k-points) on 16 vCPUs (AMD EPYC).", "BoltzTraP2, band interpolation and Boltzmann transport, 3 runs (10 atoms, 8 bands): from 44 s (360 irreducible k-points) to 55 s (208 irreducible k-points) on 4 vCPUs (AMD EPYC), summing to 2.5 min.", "BoltzTraP2, band interpolation and search for valleys (10 atoms, 8 bands, 134 irreducible k-points): 8 s on 4 vCPUs (AMD EPYC).", "Together these used 61 vCPU-minutes."]}}